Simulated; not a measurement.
{"formula": "HfSn2F8", "space_group": "C2/m", "property": "band gap", "method": {"name": "HSE06, without phonons or spin–orbit coupling, but for the values that name the coupling", "program": "dft", "known_error": "In our tests on ten ionic halides to which it gave 4 to 6 eV, HSE06 was 1.1 to 2.6 eV narrower than the measured band gap."}, "notes": ["HSE06's band edges were sought on its k-mesh, at points where the ground state's bands lie at or near their edges, and where its own levels pointed to a narrower gap. So a place that symmetry doesn't fix is usually taken from those bands, and is only rough.", "The change that spin–orbit coupling makes to the gap is from HSE06 made self-consistent with it.", "Coordinates of k are in the reciprocal axes of the conventional cell."], "structure": {"cell": {"a": 9.391, "b": 7.44, "c": 5.437, "beta": 105.53}, "sites": [["Hf", "2a", 0, 0, 0], ["Sn", "4i", 0.3624, 0, 0.6987], ["F", "4i", 0.1253, 0, 0.7538], ["F", "4i", 0.3922, 0, 0.0929], ["F", "8j", 0.126, 0.1922, 0.2092]], "relaxed_in": "r²SCAN+rVV10", "starting_structure": "a calculated one from the Alexandria database"}, "values": {"band_gap_eV": 5.06, "gap_type": "indirect", "valence_top_at": "Γ", "conduction_bottom_at": "zone-boundary point k = (0.5, 0.5, −0.5)", "least_direct_gap_eV": 5.38, "least_direct_gap_at": "near k = (0.67, 0.26, −0.4)", "band_gap_with_spin_orbit_eV": 5.02, "least_direct_gap_with_spin_orbit_eV": 5.35}, "ground_state": {"method": "r²SCAN+rVV10", "program": "dft", "energy_above_hull_meV_per_atom": 44, "band_gap_eV": 4.35, "band_gap_with_spin_orbit_eV": 4.31, "magnetic_order": "none"}, "run_times": {"this_property": ["HSE06 single point with band energies, 2 runs (11 atoms): 12 s (32 k-points, bands at 1 k-point) and 20 s (3×3×3 k-mesh, bands at 2 k-points) on 16 vCPUs.", "HSE06+SOC single point with band energies (11 atoms, 3×3×3 k-mesh, bands at 2 k-points): 83 s on 16 vCPUs (AMD EPYC).", "Together these used 31 vCPU-minutes."]}}